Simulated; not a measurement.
{"formula": "YFeAl4", "space_group": "P2_1/m", "property": "orbital make-up of the electronic states", "method": {"name": "r²SCAN, with Löwdin's projections of the states", "program": "our DFT code", "known_error": "In our tests on 61 crystals, our DFT code and VASP agreed within 0.05 eV on a centre and 1 point on a share nine times in ten, but another choice of orbitals often changes a share by 10 to 60% of itself, and typically moves a centre by 0.1 eV, or by 0.3 for an early metal's d and 0.7 for a metal's p."}, "notes": ["Our DFT code projects the states on free atoms' orbitals, made orthogonal by Löwdin's method, and our own script averages over energy, so counts and shares are approximate.", "A shell's centre is the mean energy of the middle 80% of its filled states, over all its element's atoms, and its marks are the means around their 10% and 90% points. Its count includes its share of the bonds, so a formally empty shell has one too.", "Energies are from the Fermi level, and states are counted down to −12 eV, or −17 for Y 4d and Al 3p. A shell may have gaps between its marks, so its centre is a mean and needn't be a level. Weight in a distant band can pull a mark far out, and the centre too.", "Densities of states are of both spins, and are converged to about 5%, except beside narrow peaks and in dips. Those at the Fermi level are averaged over about 0.1 eV, so beside a steep edge they take in its tail.", "The rest of the states lies in shells that aren't named, such as most elements' outer s, or in no orbital, as between the atoms. Most metals' empty p shells aren't projected on, so their neighbours' counts and shares take in part of that weight.", "The d shell of Y is wide enough to take in part of the neighbours' states, so its weight in the filled states and at the Fermi level can be too high.", "The remaining notes are on the crystal's structure and ground state.", "r²SCAN puts the magnetic metals Cr, Fe and Co too low in energy beside many of their compounds, so one that has been made can seem unstable, most of all where that element is among its competing phases.", "r²SCAN can give a metal moments that are too large, or that the real one lacks, and can choose the wrong order."], "caution": "The crystal's structure or ground state is in some doubt; see the notes after the results.", "structure": {"cell": {"a": 4.107, "b": 6.486, "c": 8.064, "beta": 103.5}, "sites": [["Y", "2e", 0.3923, 0.25, 0.7617], ["Fe", "2e", 0.6913, 0.25, 0.4522], ["Al", "2a", 0, 0, 0], ["Al", "2e", 0.5716, 0.25, 0.1536], ["Al", "4f", 0.1639, 0.0531, 0.3708]], "relaxed_in": "r²SCAN", "starting_structure": "a calculated one from the Alexandria database"}, "values": {"filled_shells": {"Y 4d": {"electrons_per_atom": 2.3, "centre_eV": -2.39, "lower_mark_eV": -5.8, "upper_mark_eV": -0.5}, "Fe 3d": {"electrons_per_atom": 7.0, "centre_eV": -2.08, "lower_mark_eV": -3.7, "upper_mark_eV": -0.6}, "Al 3p": {"electrons_per_atom": 2.2, "centre_eV": -3.33, "lower_mark_eV": -7.2, "upper_mark_eV": -0.9}}, "states_at_the_fermi_level_per_eV_per_atom": 0.33, "mean_states_per_eV_per_atom_in_ranges_from_the_fermi_level": {"−1.5 to 0 eV": 0.6, "−0.3 to 0 eV": 0.36, "0 to 0.3 eV": 0.42, "0 to 1.5 eV": 0.43}, "shares_at_the_fermi_level_percent": {"Fe 3d": 37, "Al 3p": 33, "Y 4d": 17, "the rest": 13}, "states_at_the_fermi_level_per_eV_per_atom_of_its_element": {"Y 4d": 0.33, "Fe 3d": 0.73, "Al 3p": 0.16}}, "ground_state": {"method": "r²SCAN", "program": "our DFT code", "energy_above_hull_meV_per_atom": 98, "magnetic_order": "antiferromagnetic"}, "notes_on_the_results": {"notes": ["Within 1.5 eV of the Fermi level the density of states, per eV and atom and averaged over about 0.1 eV, is highest (0.73) at −1.15 eV. Within 1.5 eV of the Fermi level it is lowest (0.30) at +1.05 eV.", "The remaining notes are on the crystal's structure and ground state.", "The crystal's relaxation began in space group Cmcm with 12 atoms in the primitive cell, and didn't keep that symmetry.", "Another structure of this formula, one from Alexandria in space group Pmma, lies 56 meV per atom below the crystal.", "Against the structure on which the magnetic orders were first compared, the lowest one's relaxation strains the crystal by up to 3.0% and shifts atoms by up to 0.15 Å."]}, "run_times": {"this_property": ["Our DFT code, r²SCAN single point with density of states (24 atoms, 150 k-points, 810-point k-mesh for the density of states, spin-polarised): 3.0 min on 16 vCPUs (Intel Xeon)."]}}